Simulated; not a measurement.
{"formula": "BaAcCrO4", "space_group": "I4mm", "property": "refractive index and optical absorption", "method": {"name": "r²SCAN+U by independent particles, moved to HSE06's gap, without excitons, local fields, phonons or spin–orbit coupling", "program": "dft", "known_error": "We have no test on magnets, and in our tests on 54 other crystals with direct gaps over 1.2 eV, it missed the refractive index measured below the gap by 3% on average."}, "notes": ["In a magnet one shift for all transitions is crude, and those within an ion's own shell, which colour many such crystals, are missing.", "The onsets share the error of HSE06's gap. In our tests on 44 magnetic insulators of 3d metals, HSE06 missed the measured gap, mostly an edge of absorption, by 0.7 eV on average, and was usually too wide.", "The remaining notes are on the crystal's structure and ground state.", "In our tests on oxides, the gap in r²SCAN with a U missed measured ones by 0.5 eV on average, and was about as often too wide as too narrow.", "r²SCAN+U can choose the wrong magnetic order, or give one to a crystal that really has none."], "structure": {"cell": {"a": 3.97, "c": 13.023}, "sites": [["Ba", "2a", 0, 0, 0], ["Cr", "2a", 0, 0, 0.3598], ["Ac", "2a", 0, 0, 0.7182], ["O", "2a", 0, 0, 0.2016], ["O", "2a", 0, 0, 0.5209], ["O", "4b", 0, 0.5, 0.3501]], "relaxed_in": "r²SCAN+U (U = 1 eV on Cr)", "starting_structure": "a calculated one from the Alexandria database"}, "values": {"refractive_index_at_long_wavelengths": 2.09, "electronic_permittivity": 4.37, "refractive_index_at_589_nm": 2.14, "refractive_index_at_589_nm_by_polarisation": {"across c": 2.12, "along c": 2.17}, "birefringence_at_long_wavelengths": 0.041, "birefringence_at_589_nm": 0.045, "abbe_number": 33, "onset_of_direct_absorption_at_1_per_μm_eV": 4.42, "onset_above_band_gap_eV": 0.55, "onset_of_direct_absorption_at_10_per_μm_eV": 5.36, "direct_absorption_at_589_nm_per_μm": 0, "efficiency_of_an_ideal_solar_cell_0.5_μm_thick_by_direct_absorption_percent": 0.0}, "ground_state": {"method": "r²SCAN+U", "program": "dft", "energy_above_hull_meV_per_atom": 0, "magnetic_order": "antiferromagnetic"}, "notes_on_the_results": {"notes": ["Every transition is moved up by 1.12 eV, which makes the least direct gap 3.88 eV, as in HSE06. That is also its band gap.", "The transition across r²SCAN+U's least direct gap is forbidden or nearly so: its Kane energy 2|p|²/m is under 0.01 eV. The first transition at that point whose mean Kane energy is 1 eV or more lies 1.18 eV higher.", "Direct absorption that is under 1 per μm, but can still matter in a thick piece, begins at the least direct gap of 3.88 eV.", "Some polarisation reaches 1 per μm at 4.40 eV, and at 4.50 eV all of them do, a spread of 0.10 eV. By axis, it is first reached at 4.40 eV across c and 4.50 eV along c.", "Up to 11 eV, the mean ε₂, smoothed by 0.1 eV, has peaks of 3.1 at 5.7 eV, 4.7 at 7.1 eV, 5.9 at 8.3 eV and 5.4 at 9.8 eV."]}, "run_times": {"this_property": ["HSE06 single point with band energies (14 atoms, 36 k-points, bands at 4 k-points, spin-polarised): 53 s on 32 vCPUs (Intel Xeon).", "r²SCAN+U single point with independent-particle optics, 2 runs (14 atoms, 200 k-points, spin-polarised): 48 s (1 k-point for the optics, 67 empty bands) and 11 min (88 empty bands, k·p interpolation between the k-points) on 16 vCPUs (Intel Xeon).", "Together these used 3.7 vCPU-hours."]}}